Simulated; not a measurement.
{"formula": "FeAl3Si2", "space_group": "Pbcn", "property": "electron–phonon coupling and superconductivity", "method": {"name": "Harmonic phonons and their coupling to the electrons by linear response in r²SCAN, without spin–orbit coupling, and then the isotropic Eliashberg equations, with an assumed μ* of 0.13, the conventional value (arXiv:cond-mat/9604124), which we take at the phonons' root mean square energy", "program": "dft", "known_error": "In our tests on 39 superconductors it gave 0.3 to 5.5 times the measured transition temperature, and typically 1.3 times, on 20 its λ was typically 1.5 times the value inferred from experiment, and a few metals that hardly superconduct, or don't, got transitions of up to 12 K."}, "notes": ["The mesh of phonons stands for a supercell 11 Å wide. The electrons' smearing of 0.4 eV, with which the phonons were calculated, can hide a weak charge-density wave. For the sums over the Fermi surface, the phonons and their coupling were interpolated onto a much denser mesh.", "Our own script gets the gap at 0 K, which is Δ and not 2Δ, from the isotropic transition by Mitrović's fit, the coherence length from that gap, and the penetration depth from λ and the plasma energy, as means over directions for a crystal without defects.", "The remaining notes are on the crystal's structure and ground state.", "r²SCAN puts the magnetic metals Cr, Fe and Co too low in energy beside many of their compounds, so one that has been made can seem unstable, most of all where that element is among its competing phases."], "values": {"electron_phonon_coupling_lambda": 0.51, "lambda_by_the_element_that_moves": {"Fe": 0.07, "Al": 0.26, "Si": 0.18}, "three_lowest_branches_share_of_lambda_percent": 10, "most_strongly_coupled_share_of_the_zone_that_gives_half_of_lambda_percent": 44, "superconducting_temperature_K": 2.1, "superconducting_temperature_at_other_mu_star_K": {"0.10": 3.5, "0.16": 1.1}, "superconducting_temperature_anisotropic_K": 2.2, "superconducting_temperature_by_mcmillans_formula_K": 2.4, "superconducting_temperature_by_allen_and_dynes_formula_K": 2.4, "superconducting_gap_meV": 0.32, "gap_spread_percent": 40, "london_penetration_depth_nm": 89, "coherence_length_nm": 160, "sommerfeld_coefficient_with_phonon_enhancement_mJ_per_K2_per_mol_of_formula_units": 6.4, "states_of_both_spins_at_fermi_level_per_eV_per_atom": 0.3, "plasma_energy_eV": 2.7, "root_mean_square_fermi_speed_1e6_m_per_s": 0.37, "coupling_weighted_logarithmic_mean_phonon_energy_meV": 26, "coupling_weighted_root_mean_square_phonon_energy_meV": 30, "lambda_times_mean_square_phonon_energy_meV2": 470, "phonon_energy_below_which_half_of_lambda_lies_meV": 26, "highest_phonon_energy_meV": 61}, "structure": {"cell": {"a": 6.022, "b": 6.025, "c": 9.408}, "sites": [["Fe", "4c", 0, 0.0118, 0.25], ["Al", "4a", 0, 0, 0], ["Al", "8d", 0.1397, 0.3675, 0.1366], ["Si", "8d", 0.1636, 0.3275, 0.8451]], "relaxed_in": "r²SCAN", "starting_structure": "a calculated one from the Materials Project"}, "ground_state": {"method": "r²SCAN", "program": "dft", "energy_above_hull_meV_per_atom": 16, "magnetic_order": "none"}, "notes_on_the_results": {"notes": ["The anisotropic transition temperature is from equations that let the gap vary over the Fermi surface, and follow the density of states away from the Fermi level. At a quarter of that temperature, the middle 90% of the states at the Fermi level have gaps of 0.27 to 0.40 meV, a spread of 40% of their mean.", "With an eighth of the points on the mesh for the Fermi surface, λ comes out within 1%, and the transition within 0.1 K. The density of states on the mesh for the Fermi surface is 5% below the converged one, so λ is probably about as much too low. The figure that is given for the states at the Fermi level is the converged one, and not the mesh's. The phonons' own mesh wasn't refined. At q = (0, 0, 0.5), q = (0, 0.5, 0), q = (0, 0.5, 0.5), q = (0.5, 0, 0.5), q = (0.5, 0.5, 0) and q = (0.5, 0.5, 0.5) in the reciprocal axes of the cell that is given, where a distortion would double the primitive cell, the phonons are merely interpolated, so an instability there could be missed."]}, "run_times": {"this_property": ["r²SCAN single point (24 atoms, 36 k-points): 28 s on 4 vCPUs (Intel Xeon).", "r²SCAN single point (24 atoms, 280 k-points): 13 s on 16 vCPUs (AMD EPYC).", "r²SCAN relaxation (24 atoms, 120 k-points, 2 steps): 10 s on 16 vCPUs (AMD EPYC).", "r²SCAN DFPT electron–phonon coupling with its ground state, Boltzmann resistivity and Eliashberg equations (24 atoms, 108 k-points, 4-point q-mesh, 2,048-point fine k- and q-mesh): 10 h on 60 vCPUs (Intel Xeon).", "Together these used 614 vCPU-hours."]}}